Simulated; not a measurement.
{"material": "amorphous SiO₂/largely crystalline HfO₂ with an oxide layer of 50% Be and 50% In", "family": "dipole layers between amorphous silica and largely crystalline hafnia", "design": {"dopant": "Be", "codopant": "In", "share": 50}, "added_cations_1e14_per_cm2": {"Be": 3.63, "In": 3.63}, "method": "Learned potentials made this structure. NEP89 quenched the two films, and PET-MAD relaxed them, and then, with every mass set to 25 u, melted the middle of the stack at 5000 K, held it at 3200 K for 4.5 ps, cooled it to 1400 K in 9 ps and then to 100 K, and relaxed it. r²SCAN at 500 eV (PAW, Γ point, dipole correction) then relaxed it for up to 12 steps, towards 0.12 eV/Å. Atoms tagged 0 stayed where the potentials put them, and those tagged 2 moved as one body. The undoped stacks' and crystalline oxides' values were calculated beforehand in the DFT code, with the same PAW files. A threshold shift is the vacuum step of a blank, which is the same stack with a layer of HfO₂, less this stack's.", "check_against_measurements": "This method missed its check: for six elements, differences between mean shifts were 0.32 V off, where 0.25 was allowed and predicting no change gives 0.44. That supports a large change's direction, and not its size. The other quantities are unchecked. No measured shift was compared for Be. No measured shift was compared for In.", "limits": "There is no silicon channel, gate metal or fixed charge, and the layer was put at the interface by hand. The potentials have no explicit long-range electrostatics. PET-MAD's energies favour large dipoles more than r²SCAN's do, so it probably exaggerates differences between layers. The slab's free faces can set its gap. The melt's height is fixed by an assumed volume for each oxide, which the added thickness mostly repeats.", "note": "This is one small glass. Its step scatters from glass to glass by 0.6 to 1.2 V, depending on the layer, so only the mean of many is a prediction. A state's shares are as the DFT code divides it among the atoms, and another division would give other shares.", "zero_of_the_shifts": "The blank only adds HfO₂ to HfO₂, which should shift nothing, yet its vacuum step lies 0.26 ± 0.05 V from that of the stack with no layer, for an unknown cause. So the zero of these shifts is unsure by about that much, and those from the blank were mostly more negative than the measured ones. This layer's mean shift is negative from the blank and positive from the stack with no layer, so the calculation doesn't show which way it moves a threshold.", "threshold_shift_of_all_cells_V": {"mean": -0.078, "standard_error": 0.077, "cells": 125, "mean_from_the_stack_with_no_layer": 0.182}, "r2SCAN": {"vacuum_step_hafnia_less_silica_eV": -0.648, "slab_gap_eV": 2.393, "highest_filled_state_shares": {"Si": 0.0, "O": 0.95, "Hf": 0.04, "In": 0.0, "Be": 0.0}, "lowest_empty_state_shares": {"Si": 0.04, "O": 0.46, "Hf": 0.02, "In": 0.47, "Be": 0.01}, "threshold_shift_V": -1.218, "largest_force_left_eV_per_angstrom": 0.081, "dopants": {"Be": {"effective_coordination_number": 3.42, "oxygen_bond_angstrom": 1.591, "share_of_its_oxygens_on_Si": 0.33, "share_of_its_oxygens_on_Hf": 0.67}, "In": {"effective_coordination_number": 4.61, "oxygen_bond_angstrom": 2.129, "share_of_its_oxygens_on_Si": 0.45, "share_of_its_oxygens_on_Hf": 0.6}}, "Si_O_Si_bridges": 41, "oxygens_on_one_Si": 14, "O_O_bonds": 0}, "structure_from_the_learned_potentials": {"cell_angstrom": [10.5, 10.5, 28.0], "elements": "Si O O O O Si O Si O O O O O O O O Si O O O O Si Si O Si Si Si Si O O O O O O O O O Si O O O Si Si O O O Si O Si Si Si Si O O Si O O O O O O O Si Si O O Si Si O Si O O O O O O O Hf O O O O O O Hf Hf Hf Hf Hf Hf Hf O O Hf Hf Hf Hf Hf Hf Hf Hf Hf Hf O O O O O Hf O O O Hf O O Hf O O O O O O O O O O O O O Hf O O Hf O O O O O Hf O O O O O In O O Be In Be O O O O O Be Be O O In O In", "tags": "000001100110010111111111100010001000000110111110011101001001010011111110221112121112121112222121111112212212211121221112221222122211222211122112111111111111111111", "positions_angstrom": [[9.438, 1.567, 7.206], [3.667, 6.087, 7.366], [10.252, 8.343, 5.586], [7.912, 2.169, 7.359], [0.241, 3.894, 8.488], [6.334, 6.228, 12.772], [9.935, 9.96, 16.708], [0.986, 3.529, 7.114], [6.335, 0.138, 7.121], [7.124, 3.262, 13.509], [5.821, 9.31, 9.827], [3.45, 8.221, 8.889], [4.907, 9.695, 5.229], [1.369, 1.951, 10.725], [9.073, 8.654, 8.085], [1.613, 3.86, 12.435], [0.077, 4.455, 12.282], [10.352, 8.085, 10.377], [10.449, 5.116, 10.854], [2.775, 6.528, 13.642], [5.954, 7.548, 11.904], [10.331, 9.089, 11.658], [9.91, 8.378, 16.163], [10.189, 5.131, 13.672], [9.708, 4.756, 9.428], [6.342, 1.71, 7.476], [2.511, 9.424, 8.299], [1.383, 8.343, 5.789], [7.327, 10.185, 17.505], [2.467, 2.821, 7.237], [5.47, 8.047, 7.169], [5.261, 2.635, 6.66], [8.682, 0.715, 13.548], [9.355, 0.16, 6.426], [1.267, 4.969, 6.44], [10.402, 2.577, 6.35], [9.43, 6.233, 8.826], [3.481, 10.419, 5.641], [10.253, 1.352, 8.6], [1.782, 10.307, 9.397], [5.439, 6.701, 9.409], [2.72, 5.62, 6.119], [4.148, 0.59, 12.914], [8.329, 3.938, 9.729], [6.084, 1.467, 9.22], [7.786, 7.666, 10.131], [1.708, 2.209, 12.276], [7.583, 8.795, 5.841], [6.082, 9.27, 6.306], [5.941, 0.313, 10.427], [6.221, 7.816, 10.321], [9.181, 7.698, 9.362], [2.229, 6.995, 5.356], [10.144, 0.075, 10.941], [9.071, 9.065, 6.497], [2.196, 9.582, 5.071], [5.238, 5.068, 12.464], [1.453, 8.596, 7.395], [3.56, 4.339, 5.453], [6.923, 9.303, 14.091], [3.37, 10.364, 7.281], [1.139, 8.946, 12.51], [4.518, 7.212, 8.178], [3.714, 2.834, 6.14], [0.675, 1.553, 13.352], [9.55, 3.077, 12.185], [7.81, 9.98, 12.905], [9.611, 1.99, 13.457], [3.175, 1.921, 12.803], [0.596, 0.796, 9.867], [4.631, 0.553, 11.348], [3.457, 1.497, 5.21], [0.259, 9.92, 20.903], [3.763, 2.146, 21.111], [2.013, 8.74, 19.142], [5.259, 1.099, 13.97], [4.088, 10.368, 17.292], [7.262, 0.674, 22.492], [5.455, 3.641, 19.4], [7.258, 9.92, 20.905], [3.688, 2.734, 17.356], [0.987, 4.461, 17.783], [3.217, 6.344, 18.385], [5.51, 7.081, 22.923], [8.244, 4.837, 14.536], [3.761, 0.672, 22.49], [8.634, 1.241, 16.661], [7.081, 4.267, 18.392], [3.578, 8.229, 17.884], [2.01, 8.511, 21.387], [9.011, 3.264, 21.407], [9.009, 4.638, 22.876], [2.012, 1.824, 22.927], [9.969, 5.733, 18.052], [5.511, 8.511, 21.387], [0.197, 9.669, 18.72], [2.196, 8.28, 14.164], [3.719, 4.519, 18.681], [7.185, 8.091, 17.978], [3.564, 1.196, 18.66], [7.247, 0.668, 19.237], [7.26, 5.93, 22.502], [3.76, 5.931, 22.501], [5.532, 8.314, 19.066], [9.01, 7.08, 22.922], [5.509, 9.885, 22.854], [5.903, 8.263, 16.325], [2.008, 4.638, 22.876], [5.512, 3.262, 21.408], [10.428, 2.234, 16.834], [9.403, 0.961, 18.89], [2.272, 3.092, 19.385], [0.26, 5.93, 22.5], [2.493, 3.68, 15.101], [3.758, 4.67, 20.922], [0.261, 0.674, 22.49], [5.383, 0.982, 19.421], [7.935, 6.173, 18.327], [9.596, 5.325, 16.164], [0.259, 4.672, 20.921], [5.51, 4.639, 22.876], [7.261, 4.672, 20.921], [5.303, 4.997, 17.402], [0.261, 2.149, 21.112], [9.013, 9.883, 22.855], [2.009, 7.08, 22.921], [7.796, 5.558, 12.408], [3.761, 7.394, 21.105], [0.259, 7.394, 21.104], [9.011, 8.509, 21.387], [9.346, 2.878, 14.786], [2.855, 8.244, 16.099], [2.012, 3.263, 21.407], [9.011, 1.823, 22.929], [7.26, 7.393, 21.104], [7.262, 2.148, 21.113], [7.464, 2.306, 18.009], [7.284, 4.304, 16.202], [0.368, 2.58, 18.716], [5.513, 1.823, 22.929], [2.011, 9.885, 22.856], [1.51, 0.786, 18.658], [8.843, 8.765, 19.257], [3.756, 9.919, 20.902], [5.636, 10.308, 15.749], [0.304, 8.131, 14.902], [9.186, 3.89, 19.083], [3.691, 3.135, 15.89], [7.452, 3.701, 11.524], [6.16, 2.347, 14.478], [8.905, 8.888, 12.441], [6.981, 1.477, 15.581], [8.346, 7.925, 16.044], [0.01, 7.661, 17.556], [3.526, 9.776, 13.568], [5.762, 4.415, 16.09], [6.976, 7.961, 15.102], [6.711, 6.488, 14.365], [4.981, 3.537, 15.081], [3.56, 4.694, 13.611], [7.137, 0.237, 11.576], [0.593, 3.923, 15.69]]}, "structure_after_r2SCAN": {"cell_angstrom": [10.5, 10.5, 28.0], "elements": "Si O O O O Si O Si O O O O O O O O Si O O O O Si Si O Si Si Si Si O O O O O O O O O Si O O O Si Si O O O Si O Si Si Si Si O O Si O O O O O O O Si Si O O Si Si O Si O O O O O O O Hf O O O O O O Hf Hf Hf Hf Hf Hf Hf O O Hf Hf Hf Hf Hf Hf Hf Hf Hf Hf O O O O O Hf O O O Hf O O Hf O O O O O O O O O O O O O Hf O O Hf O O O O O Hf O O O O O In O O Be In Be O O O O O Be Be O O In O In", "tags": "000001100110010111111111100010001000000110111110011101001001010011111110221112121112121112222121111112212212211121221112221222122211222211122112111111111111111111", "positions_angstrom": [[9.438, 1.567, 7.206], [3.667, 6.087, 7.366], [10.252, 8.343, 5.586], [7.912, 2.169, 7.359], [0.241, 3.894, 8.488], [6.447, 6.559, 12.736], [10.068, 10.522, 16.546], [0.986, 3.529, 7.114], [6.335, 0.138, 7.121], [7.243, 3.618, 13.471], [5.866, 9.435, 9.726], [3.45, 8.221, 8.889], [4.907, 9.695, 5.229], [1.427, 2.062, 10.64], [9.073, 8.654, 8.085], [1.738, 4.065, 12.28], [0.205, 4.655, 12.205], [10.351, 8.141, 10.372], [10.541, 5.264, 10.764], [2.972, 6.819, 13.672], [5.971, 7.839, 11.865], [10.403, 9.179, 11.627], [10.02, 8.92, 16.054], [10.384, 5.39, 13.585], [9.743, 4.782, 9.419], [6.342, 1.71, 7.476], [2.511, 9.424, 8.299], [1.383, 8.343, 5.789], [7.443, 10.752, 17.432], [2.467, 2.821, 7.237], [5.47, 8.047, 7.169], [5.261, 2.635, 6.66], [8.768, 0.985, 13.414], [9.355, 0.16, 6.426], [1.267, 4.969, 6.44], [10.402, 2.577, 6.35], [9.43, 6.233, 8.826], [3.481, 10.419, 5.641], [10.253, 1.352, 8.6], [1.814, 10.342, 9.387], [5.456, 6.774, 9.425], [2.72, 5.62, 6.119], [4.273, 0.868, 12.854], [8.364, 3.991, 9.746], [6.09, 1.56, 9.161], [7.79, 7.715, 10.112], [1.803, 2.411, 12.17], [7.583, 8.795, 5.841], [6.082, 9.27, 6.306], [6.021, 0.42, 10.365], [6.233, 7.956, 10.266], [9.195, 7.704, 9.362], [2.229, 6.995, 5.356], [10.209, 0.164, 10.932], [9.071, 9.065, 6.497], [2.196, 9.582, 5.071], [5.418, 5.337, 12.34], [1.453, 8.596, 7.395], [3.56, 4.339, 5.453], [6.972, 9.635, 13.998], [3.37, 10.364, 7.281], [1.272, 9.04, 12.382], [4.518, 7.212, 8.178], [3.714, 2.834, 6.14], [0.779, 1.79, 13.273], [9.644, 3.337, 12.15], [7.923, 10.211, 12.822], [9.718, 2.245, 13.397], [3.29, 2.168, 12.647], [0.65, 0.863, 9.849], [4.748, 0.695, 11.305], [3.457, 1.497, 5.21], [0.398, 10.612, 20.771], [3.902, 2.838, 20.98], [2.16, 9.367, 19.01], [5.37, 1.466, 13.873], [4.222, 10.905, 17.209], [7.401, 1.366, 22.36], [5.61, 4.3, 19.264], [7.397, 10.611, 20.773], [3.812, 3.262, 17.262], [1.14, 5.064, 17.624], [3.376, 6.921, 18.298], [5.649, 7.772, 22.791], [8.39, 5.211, 14.439], [3.9, 1.364, 22.359], [8.813, 1.809, 16.529], [7.201, 4.857, 18.207], [3.728, 8.784, 17.789], [2.149, 9.203, 21.256], [9.15, 3.956, 21.276], [9.148, 5.33, 22.745], [2.151, 2.516, 22.795], [10.104, 6.291, 17.917], [5.65, 9.202, 21.256], [0.336, 10.275, 18.591], [2.336, 8.589, 14.106], [3.857, 5.092, 18.544], [7.335, 8.67, 17.926], [3.688, 1.729, 18.568], [7.365, 1.328, 19.101], [7.399, 6.622, 22.37], [3.899, 6.623, 22.37], [5.673, 8.934, 18.986], [9.149, 7.771, 22.791], [5.648, 10.577, 22.723], [6.008, 8.729, 16.288], [2.147, 5.33, 22.744], [5.65, 3.954, 21.276], [10.613, 2.809, 16.735], [9.544, 1.553, 18.717], [2.398, 3.726, 19.264], [0.399, 6.622, 22.369], [2.605, 3.988, 14.941], [3.897, 5.362, 20.79], [0.4, 1.366, 22.359], [5.513, 1.644, 19.324], [8.064, 6.744, 18.171], [9.694, 5.802, 16.026], [0.398, 5.364, 20.789], [5.649, 5.33, 22.744], [7.4, 5.364, 20.79], [5.396, 5.528, 17.191], [0.4, 2.841, 20.98], [9.152, 10.575, 22.724], [2.148, 7.772, 22.789], [7.925, 5.912, 12.372], [3.9, 8.086, 20.974], [0.398, 8.085, 20.972], [9.15, 9.201, 21.256], [9.44, 3.137, 14.725], [2.972, 8.719, 16.023], [2.151, 3.954, 21.276], [9.15, 2.514, 22.798], [7.399, 8.085, 20.973], [7.401, 2.84, 20.981], [7.622, 2.912, 17.858], [7.386, 4.761, 16.059], [0.517, 3.179, 18.606], [5.652, 2.515, 22.798], [2.15, 10.577, 22.724], [1.636, 1.391, 18.555], [8.996, 9.373, 19.142], [3.895, 10.611, 20.771], [5.788, 10.764, 15.702], [0.432, 8.593, 14.82], [9.332, 4.502, 18.956], [3.806, 3.546, 15.781], [7.437, 4.041, 11.511], [6.268, 2.729, 14.392], [9.0, 9.053, 12.466], [7.095, 1.911, 15.489], [8.458, 8.472, 15.957], [0.124, 8.228, 17.453], [3.616, 10.091, 13.526], [5.861, 4.883, 15.919], [7.057, 8.376, 15.059], [6.798, 6.854, 14.318], [5.095, 3.931, 14.964], [3.698, 4.973, 13.46], [7.261, 0.357, 11.443], [0.754, 4.44, 15.561]]}, "run_times": ["melt and quench of 2 cells with the learned potential PET-MAD, 64 runs (162 atoms): 2,107 to 5,176 s each on 4 vCPUs (AMD EPYC, Intel Xeon).", "r²SCAN relaxation, 128 runs (162 atoms): 114 to 849 s each on 16 vCPUs (AMD EPYC, Intel Xeon).", "HSE06 single point, 4 runs (162 atoms): 663 to 802 s each on 16 vCPUs (Intel Xeon)."]}